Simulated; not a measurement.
{"formula": "Ni6ZnP", "space_group": "R-3m", "property": "plasma frequency and Fermi velocity", "method": {"name": "r²SCAN", "program": "The DFT code and BoltzTraP2 26.3.1", "known_error": "In our tests on 28 metals, its plasma frequencies missed the measured ones by 13% in the median and were mostly too high, most of all in the magnets Fe and FeSn, at 1.7 and 2.6 times the measured."}, "notes": ["BoltzTraP2 interpolated the bands from 266 irreducible k-points. The sums over the Fermi surface are at 300 K, without spin–orbit coupling. The plasma frequency is Drude's, unscreened. All electrons are taken to have one mean free path λ, which isn't calculated. Correlations that make electrons heavier are left out.", "These are the figures of the magnetic order that is given, and can change much with that order."], "caution": "The crystal's structure or ground state is in some doubt; see the notes after the results.", "structure": {"cell": {"a": 3.937, "c": 19.266}, "sites": [["Ni", "6c", 0, 0, 0.1326], ["Ni", "6c", 0, 0, 0.261], ["Ni", "6c", 0, 0, 0.3887], ["Zn", "3a", 0, 0, 0], ["P", "3b", 0, 0, 0.5]], "relaxed_in": "r²SCAN", "starting_structure": "a calculated one from the Alexandria database"}, "values": {"plasma_frequency_eV": 3.98, "rms_fermi_velocity_1e5_m_per_s": 2.88, "resistivity_times_mean_free_path_1e-16_ohm_m2": 9.94, "lowest_plasma_frequency_eV": 3.88, "highest_plasma_frequency_eV": 4.17, "resistivity_times_mean_free_path_along_best_axis_1e-16_ohm_m2": 9.69, "resistivity_times_mean_free_path_along_worst_axis_1e-16_ohm_m2": 10.5}, "ground_state": {"method": "r²SCAN", "program": "dft", "energy_above_hull_meV_per_atom": 95, "magnetic_order": "antiferromagnetic", "kind_of_order_is_decided_in_this_method": false}, "notes_on_the_results": {"notes": ["The plasma frequency is 3.88 eV in the ab plane and 4.17 along c, with a root mean square of 3.98. On their own k-mesh, these sums have 0.78 states per eV and atom at the Fermi level.", "The resistivity times λ is 9.69 × 10⁻¹⁶ Ω m² in the ab plane and 10.5 along c, with a harmonic mean of 9.94.", "The remaining notes are on the crystal's structure and ground state.", "The magnetic order is undecided, since the lowest states are too close to rank with confidence. Only some starts reach its moments, and DFT often gives such a metal moments that the real one lacks, so this one's may not be real."]}, "run_times": {"this_property": ["r²SCAN single point with band energies, 3 runs (8 atoms, 1,323 k-points, spin-polarised): from 24 s (bands at 266 k-points) to 37 s (bands at 320 k-points) on 16 vCPUs, summing to 98 s.", "BoltzTraP2, band interpolation and Boltzmann transport, 2 runs (8 atoms, 14 bands): 8 s (98 irreducible k-points) and 9 s (266 irreducible k-points) on 4 vCPUs (Intel Xeon).", "Together these used 27 vCPU-minutes."]}}